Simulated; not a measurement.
{"formula": "Sc3PTe", "space_group": "P2_1/m", "property": "magnetic moments under pressure", "method": {"name": "r²SCAN, from cells of slightly less and more volume with the shape and atoms relaxed, at 0 K", "program": "dft", "known_error": "In our tests of r²SCAN on three strongly magnetic metals, the net moment's fall with pressure was within 12% of the measured one in two of them, but three times too small in YFe₂, and in 29 crystals whose d ln m/d ln V was 1 or more, another meta-GGA found no magnetic order in half, and typically differed by a factor of two in the rest."}, "notes": ["The values leave out spin–orbit coupling."], "caution": "The crystal's structure or ground state is in some doubt; see the notes after the results.", "values": {"log_moment_slope_with_log_volume": 1.18, "hydrostatic_bulk_modulus_GPa": 79.4}, "structure": {"cell": {"a": 6.351, "b": 3.942, "c": 8.748, "beta": 95.28}, "sites": [["Sc", "2e", 0.0164, 0.25, 0.1593], ["Sc", "2e", 0.5197, 0.25, 0.1627], ["Sc", "2e", 0.6925, 0.25, 0.5894], ["P", "2e", 0.7392, 0.25, 0.9128], ["Te", "2e", 0.2098, 0.25, 0.6527]], "relaxed_in": "r²SCAN", "starting_structure": "a calculated one from the Alexandria database"}, "ground_state": {"method": "r²SCAN", "program": "dft", "energy_above_hull_meV_per_atom": 55, "magnetic_order": "antiferromagnetic", "kind_of_order_is_decided_in_this_method": false}, "notes_on_the_results": {"notes": ["With 2% less and more volume (steps of 0.02 in ln V), and the shape and atoms relaxed, in the same magnetic order, the pressure changes by +1.66 and −1.52 GPa, which is a bulk modulus of 79.4 GPa. Each 1% of volume changes a by 0.31%, b by 0.28% and c by 0.41%, and the angles too.", "The integral of the spin density's size, which is 0.19 μB per atom, changes by −2.39% when squeezed and by +2.33% when stretched, so d ln m/d ln V is 1.18.", "The remaining notes are on the crystal's structure and ground state.", "The magnetic order is undecided, since the lowest states are too close to rank with confidence. DFT often gives a metal weak moments that the real one lacks, so this one's may not be real."]}, "run_times": {"this_property": ["r²SCAN relaxation in a fixed cell, 7 runs (20 atoms, 210 k-points, spin-polarised): from 33 s (2 steps) to 2.3 min (5 steps) on 16 vCPUs, summing to 9.3 min."]}}